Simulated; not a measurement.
{"formula": "Y3Au", "space_group": "Pnma", "property": "magnetic moments under pressure", "method": {"name": "r²SCAN, from cells of slightly less and more volume with the shape and atoms relaxed, at 0 K", "program": "dft", "known_error": "In our tests of r²SCAN on three strongly magnetic metals, the net moment's fall with pressure was within 12% of the measured one in two of them, but three times too small in YFe₂, and in 29 crystals whose d ln m/d ln V was 1 or more, another meta-GGA found no magnetic order in half, and typically differed by a factor of two in the rest."}, "notes": ["The values leave out spin–orbit coupling."], "caution": "The crystal's structure or ground state is in some doubt; see the notes after the results.", "structure": {"cell": {"a": 7.11, "b": 9.91, "c": 6.605}, "sites": [["Y", "4c", 0.021, 0.25, 0.1313], ["Y", "8d", 0.1834, 0.0596, 0.6836], ["Au", "4c", 0.3946, 0.25, 0.9485]], "relaxed_in": "r²SCAN", "starting_structure": "a calculated one from the Alexandria database"}, "values": {"log_moment_slope_with_log_volume": 2.03, "hydrostatic_bulk_modulus_GPa": 51.2}, "ground_state": {"method": "r²SCAN", "program": "dft", "energy_above_hull_meV_per_atom": 23, "magnetic_order": "ferromagnetic"}, "notes_on_the_results": {"notes": ["With 2% less and more volume (steps of 0.02 in ln V), and the shape and atoms relaxed, in the same magnetic order, the pressure changes by +1.06 and −0.99 GPa, which is a bulk modulus of 51.2 GPa. Each 1% of volume changes a by 0.38%, b by 0.42% and c by 0.20%.", "The integral of the spin density's size, which is 0.26 μB per atom, changes by −4.38% when squeezed and by +3.73% when stretched, so d ln m/d ln V is 2.03. The net moment changes by −0.038 and +0.033 μB per formula unit.", "The remaining notes are on the crystal's structure and ground state.", "DFT often gives a metal weak moments that the real one lacks, so this one's may not be real."]}, "run_times": {"this_property": ["r²SCAN relaxation in a fixed cell, 6 runs (16 atoms, 200 k-points, spin-polarised): from 62 s (2 steps) to 3.9 min (4 steps) on 16 vCPUs, summing to 14 min."]}}